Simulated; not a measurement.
{"formula": "BaFe2Cl8", "space_group": "C2/c", "property": "orbital make-up of the electronic states", "method": {"name": "r²SCAN+U+rVV10 (U = 2.5 eV on Fe), with Löwdin's projections of the states", "program": "our DFT code", "known_error": "In our tests on eleven compounds of Cr to Ni, VASP's U, which acts on other orbitals than our DFT code's, gave the d states 1 to 9 points more of the valence edge, in one made the lowest empty state another band's, and moved the d states' centre up by up to 0.4 eV and the anion's p down by up to 0.6 in the five where those were compared, while another choice of orbitals often changes a share by 10 to 60% of itself."}, "notes": ["Our DFT code projects the states on free atoms' orbitals, made orthogonal by Löwdin's method, and our own script averages over energy, so counts and shares are approximate.", "A shell's centre is the mean energy of the middle 80% of its filled states, over all its element's atoms, and its marks are the means around their 10% and 90% points. Its count includes its share of the bonds, so a formally empty shell has one too.", "Energies are from the valence-band top, and states are counted down to −12 eV, or −17 for Ba 5p and Cl 3p. A shell may have gaps between its marks, so its centre is a mean and needn't be a level. Weight in a distant band can pull a mark far out, and the centre too.", "The U lowers the filled states of the shell that it acts on and raises the empty ones, so these figures depend on its size.", "The shares of the highest filled and the lowest empty state are means over any states that are degenerate with them. Those within 0.3 eV can differ, since a flatter band nearby can outweigh that state.", "The rest of the states lies in shells that aren't named, such as most elements' outer s, or in no orbital, as between the atoms. Most metals' empty p shells aren't projected on, so their neighbours' counts and shares take in part of that weight.", "The empty d shell of Ba is projected on for the shares, and not for the counts.", "The d shell of Ba is wide enough to take in part of the neighbours' states, so its weight in the filled states can be too high.", "These states are calculated without spin–orbit coupling, which would split Ba 5p.", "The remaining notes are on the crystal's structure and ground state.", "In our tests on five chlorides and bromides, the gap in r²SCAN with a U was up to 1.5 eV too narrow.", "r²SCAN+U+rVV10 can choose the wrong magnetic order, or give one to a crystal that really has none."], "caution": "The crystal's structure or ground state is in some doubt; see the notes after the results.", "values": {"filled_shells": {"Ba 5p": {"electrons_per_atom": 6.0, "centre_eV": -10.61, "lower_mark_eV": -10.8, "upper_mark_eV": -10.6}, "Fe 3d": {"electrons_per_atom": 5.8, "centre_eV": -5.14, "lower_mark_eV": -5.8, "upper_mark_eV": -1.3}, "Cl 3p": {"electrons_per_atom": 5.6, "centre_eV": -1.32, "lower_mark_eV": -2.9, "upper_mark_eV": -0.3}}, "shares_within_0.3_eV_of_the_valence_band_top_percent": {"Cl 3p": 94, "Fe 3d": 5, "the rest": 1}, "shares_within_0.3_eV_of_the_conduction_band_bottom_percent": {"Fe 3d": 78, "Cl 3p": 18, "Ba 5d": 1, "the rest": 3}, "shares_of_the_highest_filled_state_percent": {"Cl 3p": 92, "Fe 3d": 7, "the rest": 1}, "shares_of_the_lowest_empty_state_percent": {"Fe 3d": 87, "Cl 3p": 11, "the rest": 2}}, "structure": {"cell": {"a": 19.551, "b": 7.243, "c": 12.785, "beta": 133.29}, "sites": [["Ba", "4e", 0, 0.134, 0.25], ["Fe", "8f", 0.1008, 0.2827, 0.6853], ["Cl", "8f", 0.0487, 0.2006, 0.9562], ["Cl", "8f", 0.1256, 0.4408, 0.2782], ["Cl", "8f", 0.1444, 0.2844, 0.5656], ["Cl", "8f", 0.18, 0.0694, 0.8545]], "relaxed_in": "r²SCAN+U+rVV10 (U = 2.5 eV on Fe)", "starting_structure": "a calculated one from the Alexandria database"}, "ground_state": {"method": "r²SCAN+U+rVV10", "program": "our DFT code", "energy_above_hull_meV_per_atom": 37, "magnetic_order": "antiferromagnetic"}, "notes_on_the_results": {"notes": ["The highest energy at which Ba 5p holds most of the states is −10.54 eV, and the next band begins 4.65 eV above that.", "The remaining notes are on the crystal's structure and ground state.", "The crystal's relaxation moved far from the starting structure."]}, "run_times": {"this_property": ["Our DFT code, r²SCAN+U+rVV10 single point with density of states, 2 runs (22 atoms, 4×4×4 k-mesh, 9×9×9 k-mesh for the density of states, spin-polarised): 7.8 to 12 min each on 16 vCPUs (Intel Xeon).", "Of these, the runs added for the analysis of the shells (methods run: r²SCAN+U+rVV10) used 3.3 vCPU-hours.", "Of these, the runs added for the analysis of the band edges (methods run: r²SCAN+U+rVV10) used 2.1 vCPU-hours.", "A calculation may also rest on runs that weren't added for it."]}}